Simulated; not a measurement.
{"formula": "Tl2CdGeTe4", "space_group": "I-42m", "property": "large polarons", "method": {"name": "r²SCAN+rVV10, by Fröhlich's model and Feynman's solution of it, from the band masses, the Born charges and the vibrations at Γ, with the response to a field in r²SCAN", "program": "dft", "known_error": "In our tests on six simple semiconductors and halides, the electrons' coupling lay within 20% of the value that follows from measurements in five (listed by Devreese, arXiv:cond-mat/0004497) and was half of it in CuCl (whose measured phonon we took from memory), and holes, edges of d or f bands and compounds of Pb, Bi or Po weren't tested."}, "notes": ["Spin–orbit coupling is left out. Where an edge is made of the levels of Tl or Te, other than s levels, it can change that carrier's mass severalfold, and the other values change with the mass.", "Masses are in electron masses, at the polar phonons' energy from each band edge, and α is the Fröhlich coupling. The model leaves out short-range forces, which can trap a carrier whatever its α.", "Here k is in the reciprocal vectors of the cell that is given."], "caution": "Some of these results are doubtful; see the notes after them.", "structure": {"cell": {"a": 8.443, "c": 7.102}, "sites": [["Tl", "4c", 0, 0.5, 0], ["Cd", "2a", 0, 0, 0], ["Ge", "2b", 0, 0, 0.5], ["Te", "8i", 0.174, 0.174, 0.2753]], "relaxed_in": "r²SCAN+rVV10", "starting_structure": "a measured one from the Crystallography Open Database"}, "values": {"electron_frohlich_coupling": null, "electron_polaron_binding_meV": null, "electron_polaron_mass_m_e": null, "hole_frohlich_coupling": null, "hole_polaron_binding_meV": null, "hole_polaron_mass_m_e": null, "mean_longitudinal_polar_phonon_meV": null}, "ground_state": {"method": "r²SCAN+rVV10", "program": "dft", "energy_above_hull_meV_per_atom": 0, "magnetic_order": "none"}, "notes_on_the_results": {"notes": ["A polar vibration is so soft that the coupling depends on small errors in the forces. The lowest polar one lies at 27 cm⁻¹, and its kinetic energy is 84% Tl. Adding (2.5 meV)² to the square of each vibration's energy changes the coupling by more than our limit of 8%.", "ε∞ is 11.92 and ε₀ is 26.2, and 1/ε∞ − 1/ε₀, as a mean over directions, is 0.0455. The longitudinal polar modes that screen most lie between 4 and 20 meV. One mean stands for them only roughly. Of all this, only ε∞ counts as a value.", "Electrons, at a point near k = (0.5, 0.5, 0.26): the conductivity mass is 0.18, and α uses ⟨√m⟩² = 0.18. Summed over the polar modes, α is 0.76, and with a mean phonon of 10 meV the length √(ħ/2mω) is 46.9 Å. The polaron is bound by 7.4 meV, and its mass is 0.21. None of these numbers for the electrons counts as a value, since they rest on that soft vibration, and since in r²SCAN+rVV10 another valley at a point near k = (0, 0, 0.79), or a flat stretch of the band, lies within 0.05 eV of their edge, and the model leaves that out.", "Holes, at the zone-boundary point k = (1, 0, 0): the conductivity mass is 0.41, and α uses ⟨√m⟩² = 0.48. Summed over the polar modes, α is 1.27, and with a mean phonon of 9 meV the length √(ħ/2mω) is 28.9 Å. The polaron is bound by 12.2 meV, and its mass is 0.54. With the band's anisotropy, the coupling is taken to add to the polaron's mass as α = 1.50 would in a round band. By direction and band, the masses run from about 0.29 to 2.1 or more, so one mass stands for them only roughly. None of these numbers for the holes counts as a value, since they rest on that soft vibration.", "With so narrow a calculated gap, ε∞ and a light band's mass can be far off, and the polarons' values with them.", "The remaining notes are on the crystal's structure and ground state.", "In r²SCAN+rVV10, a gap as narrow as this crystal's is often half the real one, or less."]}, "run_times": {"this_property": ["r²SCAN+rVV10 finite-difference Γ-point phonons with their ground state, 2 runs (8 atoms): 90 s (192 k-points) and 4.0 min (9×9×9 k-mesh) on 16 vCPUs (AMD EPYC).", "r²SCAN DFPT permittivity and Born charges with their ground state (8 atoms, 192 k-points, further k-points of its own for the field's response): 3.6 min on 4 vCPUs (Intel Xeon 6975P-C).", "r²SCAN+rVV10 single point with band energies (8 atoms, 5×5×5 k-mesh, bands at 99 k-points): 10 s on 16 vCPUs (AMD EPYC).", "r²SCAN+rVV10 single point with band energies, 5 runs (8 atoms, 5×5×5 k-mesh): from 10 s (bands at 1 k-point) to 25 s (bands at 49 k-points) on 4 vCPUs (AMD EPYC), summing to 79 s.", "Together these used 1.8 vCPU-hours."]}}